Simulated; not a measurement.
{"material": "amorphous Si₇₀Al₃₀ oxynitride with 67% N", "nominal_atomic_percent": {"Al": 12.57, "N": 38.92, "O": 19.17, "Si": 29.34}, "how_its_cells_were_made": "The learned potential PET-MAD-S 1.6 cooled 6 melts of about 99 atoms (starting temperature 3700 to 4300 K) at 81 to 94 K/ps, with its pressure corrected to DFT's, to 45% of their starting temperature, and then to 300 K in a few ps. VASP, in r²SCAN+rVV10 without spin, then relaxed each glass's atoms and volume at 0 K. Springs kept the hot anions from pairing. So fast a quench leaves more disorder than a real glass has, and the composition may really crystallise or unmix.", "cell": "Number 5 of 6. One cell's values scatter about the glass's.", "atoms_in_the_cell": {"Al": 12, "N": 38, "O": 19, "Si": 29}, "structure": {"method": "A learned potential's quench, last relaxed in r²SCAN+rVV10 by our DFT code.", "cubic_cell_side_angstrom": 10.328, "positions_angstrom": {"Al": [[5.67, 10.24, 3.07], [8.27, 7.44, 3.09], [1.74, 3.77, 2.91], [4.48, 10.0, 0.64], [2.46, 8.66, 5.28], [4.93, 7.52, 0.31], [5.76, 5.3, 4.24], [2.41, 1.58, 6.53], [7.77, 6.13, 6.04], [9.3, 5.14, 4.11], [6.45, 8.14, 8.69], [1.08, 7.21, 3.05]], "N": [[7.08, 4.03, 9.2], [4.95, 8.78, 2.02], [6.85, 3.26, 1.5], [8.49, 8.04, 1.3], [9.41, 0.37, 1.41], [2.28, 4.29, 9.95], [4.73, 8.93, 9.37], [6.46, 6.92, 10.08], [8.46, 7.78, 6.3], [6.02, 3.25, 4.33], [3.45, 2.82, 2.89], [1.62, 5.48, 2.27], [0.61, 3.79, 4.53], [6.03, 6.71, 7.48], [8.73, 2.64, 5.57], [3.55, 8.08, 6.75], [8.7, 3.44, 3.11], [3.41, 6.9, 0.97], [10.06, 4.23, 8.13], [9.76, 5.65, 5.87], [4.56, 3.1, 0.18], [0.63, 8.28, 4.95], [6.42, 1.68, 6.77], [9.41, 10.3, 6.37], [4.34, 5.55, 5.55], [9.29, 3.09, 0.26], [3.49, 2.86, 5.73], [7.3, 9.67, 8.09], [8.64, 1.88, 8.23], [10.06, 0.87, 3.98], [7.46, 6.02, 4.18], [4.48, 4.33, 8.02], [3.08, 0.84, 0.57], [1.97, 0.08, 5.6], [4.83, 0.76, 4.46], [1.09, 6.35, 9.71], [6.99, 4.53, 6.58], [1.93, 4.76, 7.1]], "O": [[7.32, 1.05, 3.18], [5.21, 1.02, 1.73], [6.56, 9.55, 5.62], [0.69, 1.33, 9.8], [6.42, 1.43, 9.67], [0.54, 7.62, 7.53], [0.77, 8.57, 1.98], [0.03, 8.94, 9.81], [8.4, 5.49, 1.14], [2.85, 2.12, 8.45], [4.96, 6.2, 3.02], [8.86, 6.9, 9.16], [8.3, 9.14, 3.61], [0.69, 2.23, 6.7], [2.86, 7.79, 3.7], [9.79, 6.56, 3.27], [0.83, 2.51, 2.0], [2.33, 9.94, 8.55], [4.36, 0.2, 7.12]], "Si": [[10.08, 7.34, 6.13], [3.92, 2.07, 1.43], [7.07, 3.0, 5.9], [8.81, 3.42, 8.96], [2.2, 0.93, 9.5], [1.2, 4.91, 8.74], [0.07, 7.51, 9.07], [9.81, 2.55, 4.2], [3.57, 3.51, 9.23], [0.41, 4.27, 6.37], [7.07, 2.7, 3.05], [6.23, 2.96, 10.28], [4.3, 2.4, 4.31], [3.74, 9.29, 8.01], [3.52, 4.38, 6.52], [9.87, 9.03, 1.04], [8.43, 3.94, 1.41], [2.14, 5.78, 0.68], [7.98, 9.33, 6.54], [4.62, 6.83, 6.57], [6.15, 4.91, 8.0], [3.98, 7.36, 2.54], [9.48, 1.62, 6.8], [5.52, 0.45, 5.98], [10.28, 1.8, 0.85], [7.16, 1.03, 8.27], [8.04, 6.83, 0.26], [0.36, 10.04, 5.18], [8.82, 0.21, 3.01]]}}, "density": {"method": "The volume that VASP's r²SCAN+rVV10 gave after the learned potential's quench.", "known_error": "It was 4% from the measured density (root mean square) in 45 oxide glasses and dense films.", "g_per_cm3": 2.98}, "thermal_conductivity": {"method": "Calculated by the harmonic theory of Allen and Feldman, in r²SCAN+rVV10 without spin, by our plane-wave PAW DFT code. That relaxed the cell's atoms again at its volume, to 0.003 eV/Å, and found its force constants by perturbation theory, at 500 eV and Γ. They were interpolated to 4×4×4 wavevectors, with the long-ranged forces of the Born charges. A mode's diffusivity sums its couplings to the others by the heat flux, and we gave that sum's delta function a Gaussian's standard deviation of 1.7 meV, which is four spacings of the lower half of the modes. The modes have Bose–Einstein statistics, and the structure is frozen at every temperature. Anharmonicity, the long free paths of sound waves, any electrons' heat and a film's interfaces are left out.", "known_error": "It usually reads low, and it failed its check on films. For about 55 bulk oxide glasses at room temperature, it gave a median 0.8 of the measured value, and 0.65 to 1.1 for eight in ten. About a quarter of those were measured as diffusivities, which we multiplied by our own heat capacities. For 19 oxide and nitride films the median was 0.8 too, but that range was 0.5 to 1.6, and it predicted the changes between one laboratory's films no better than assuming none. In–Zn and In–Ga–Zn oxides read 0.45 to 0.75, and no oxide of Hf or Zr could be checked. Other temperatures are nearly unchecked, and the cold values can be much lower still, as Si₃N₄'s was at 100 K.", "cautions": ["Some of these results are doubtful; see the notes after them."], "at_300_k_w_per_m_k": 1.3, "along_x_y_and_z_at_300_k_w_per_m_k": [1.24, 1.28, 1.36], "by_temperature_w_per_m_k": {"100 K": 0.479, "150 K": 0.774, "200 K": 1.0, "250 K": 1.17, "300 K": 1.3, "400 K": 1.47, "500 K": 1.57, "600 K": 1.63}, "notes_on_the_results": {"cautions": ["In this cell, halving or doubling the Gaussian changes the value at 100 K by 14%."]}}, "dielectric_response": {"method": "Perturbation theory in r²SCAN+rVV10 by our DFT code, on a shifted 2×2×2 mesh, with the ions' part from the harmonic modes at Γ. One soft mode can dominate that part in a cell.", "known_error": "These weren't themselves checked against measurements. In 356 oxide cells both constants were a median 2% above those of a method in VASP, whose static constant erred by about 25% against measured oxides. That one was 1.6 to 1.8 times too high for five of nine films with much La or Zr, and only 0.4 to 0.6 of the four highest measured constants, those of Nb₂O₅, SrTa₂O₆, LaLuO₃ and a bismuth borate.", "electronic_dielectric_constant": 3.61, "static_dielectric_constant": 8.44, "mean_born_charges_e": {"Al": 2.79, "N": -2.35, "O": -2.0, "Si": 3.23}}, "run_times": ["r²SCAN+rVV10 relaxation, perturbation theory with a field and Allen–Feldman sums in our DFT code (98 atoms): 343 s on 16 vCPUs (AMD EPYC)."]}